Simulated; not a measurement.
{"formula": "HfTa2Sb", "space_group": "Cmcm", "property": "optical response and colour of a metal", "method": {"name": "r²SCAN", "program": "dft", "known_error": "In our tests on 21 metals, its reflectance near 633 nm missed the measured one by 4 percentage points in the median, but by 19 to 28 in copper, TiN and AuAl₂, and in an earlier test by 38 in VN."}, "notes": ["The spectrum is that of independent particles, without local fields or spin–orbit coupling. The free electrons' damping isn't calculated, but taken as 0.1 eV. The transitions between bands are smeared by 0.1 eV, and their lifetimes, which would smooth peaks and dips, are left out.", "A reflectance is a flat surface's at normal incidence, and the colour is that of its mirror reflection in daylight. They and ε are means over polarisations. The film is free-standing and has that mean ε, and the sunlight is AM1.5G. The sphere is far smaller than the wavelength, and a value for a range is a mean over photon energy.", "The lowest plasmon is taken as the first energy at which ε₁ rises through zero with an ε₂ under 2, or under 5 if that zero is sharp. The strongest peak of energy loss can lie far higher. Over 8 eV ε₁ often grazes zero, so the plasmon can be many eV wide, and another zero could have counted. Its energy hasn't been tested against measurement."], "values": {"unscreened_plasma_energy_of_free_electrons_eV": 3.25, "least_unscreened_plasma_energy_over_polarisations_eV": 1.68, "polarisation_of_plasmon_and_onset": "along a", "lowest_plasmon_eV": 19.72, "interband_onset_eV": null, "reflectance_percent": {"450 nm": 45, "550 nm": 48, "633 nm": 52, "650 nm": 53}, "permittivity_at_633_nm": {"ε1": 1.4, "ε2": 19}, "interband_ε2": {"0.5 eV": 57, "0.75 eV": 45, "1 eV": 38, "1.25 eV": 31, "1.5 eV": 27, "2 eV": 19, "3 eV": 16, "5 eV": 14}, "colour_CIELAB": {"L*": 75, "a*": 2, "b*": 3, "C*": 4}, "sunlight_absorbed_by_an_opaque_piece_percent": 45, "daylight_through_a_10_nm_film_percent": 26, "width_of_hyperbolic_range_eV": 0.0, "absorption_of_a_small_sphere_in_water_um2_per_um3": {"400 to 700 nm": 13, "700 to 1350 nm": 4.9}, "mean_interband_ε2_from_800_to_2500_nm": 38}, "structure": {"cell": {"a": 3.574, "b": 19.752, "c": 4.51}, "sites": [["Hf", "4c", 0, 0.1896, 0.25], ["Ta", "4c", 0, 0.5623, 0.25], ["Ta", "4c", 0, 0.9478, 0.25], ["Sb", "4c", 0, 0.3365, 0.25]], "relaxed_in": "r²SCAN", "starting_structure": "a guess, made by putting other elements into another crystal's structure, and relaxing or resizing it with learned potentials"}, "ground_state": {"method": "r²SCAN", "program": "dft", "energy_above_hull_meV_per_atom": 0, "magnetic_order": "none"}, "notes_on_the_results": {"notes": ["The free electrons' plasma energy is 3.25 eV (3.8 along a, 1.7 along b and 3.8 along c). The plasmon is given for light polarised along a, where the crystal conducts best. That polarisation's ε₁ first rises through zero at 1.33 eV, but with an ε₂ of 20 that is too damped to count as a plasmon. The lowest zero that is sharp, or has little loss, is the plasmon at 19.72 eV.", "For light polarised along a, the ε₂ of the transitions between bands is already over 1 at 0.3 eV, the lowest energy that is looked at, so no onset is given. A clear window, in which it stays under 1 just above the plasmon, is looked for only where the plasmon lies under 5 eV.", "At 633 nm, by axis, ε is 4.5 + 18i along a, −0.05 + 22i along b and −0.32 + 18i along c. Depending on the polarisation, it reflects 49% along a, 55% along b and 52% along c, a contrast of 6 points.", "The absorption of a small sphere of it in water has no strong, clear peak between 0.5 and 5 eV, but rises to 37 μm² per μm³ by 5 eV. The sphere's plasmon needs ε₁ near −3.5 and a small ε₂.", "From 0.3 eV, the lowest energy that is looked at, to 2.04 eV, ε₁ is negative for one polarisation and positive for another, and that is the widest of several such stretches. But to count as hyperbolic it has to be larger in size than ε₂ in both, and no such range is 0.05 eV wide. Within that stretch it comes nearest at 0.42 eV, where ε is −59 + 100i along a, 35 + 56i along b and −50 + 81i along c."]}, "run_times": {"this_property": ["r²SCAN single point with independent-particle optics (8 atoms, 400 k-points, 145 bands, k·p interpolation between the k-points): 2.8 min on 4 vCPUs (AMD EPYC)."]}}